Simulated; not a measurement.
{"formula": "Rb2CrCl3F", "space_group": "Immm", "property": "electric field gradients and quadrupole couplings", "method": {"name": "r²SCAN+U+rVV10 (U = 1 eV on Cr)", "program": "dft", "known_error": "In our tests on 74 crystals, none a known magnet or with a U, 83 quadrupole couplings lay typically 10% from the measured ones, but small ones can be far off, and in four salts with nearly degenerate d orbitals Fe's Mössbauer splittings were mostly 1.6 to 3 times too large."}, "notes": ["The gradients are for atoms at rest. Vzz is the tensor's principal value of largest size. A coupling is the size of eQVzz/h, for the isotope's tabulated quadrupole moment Q (Stone, IAEA, INDC(NDS)-0833, 2021). A site's number counts its element's sites in the structure's order.", "The gradients are those of the magnetic state, whose order, uneven filling of the orbitals or slight distortion can give a site a gradient or an asymmetry that the structure's symmetry forbids. Where it makes a site's atoms differ, the largest is given. An NQR line leaves out the hyperfine field of that order, which would split it.", "The remaining notes are on the crystal's structure and ground state.", "In our tests on five chlorides and bromides, the gap in r²SCAN with a U was up to 1.5 eV too narrow. We have tested no fluoride, whose gap may be several eV too narrow.", "r²SCAN+U+rVV10 can choose the wrong magnetic order, or give one to a crystal that really has none."], "caution": "The crystal's structure or ground state is in some doubt; see the notes after the results.", "structure": {"cell": {"a": 4.012, "b": 5.201, "c": 16.649}, "sites": [["Rb", "4i", 0, 0, 0.3509], ["Cr", "2a", 0, 0, 0], ["Cl", "2d", 0.5, 0, 0.5], ["Cl", "4i", 0, 0, 0.155], ["F", "2b", 0, 0.5, 0.5]], "relaxed_in": "r²SCAN+U+rVV10 (U = 1 eV on Cr)", "starting_structure": "a calculated one from the Alexandria database"}, "values": {"sites": {"Rb": {"Vzz_1e21_V_per_m2": 2.23, "asymmetry": 0.51, "isotope": "87Rb", "quadrupole_coupling_size_MHz": 7.21, "highest_NQR_line_MHz": 3.76}, "Cr": {"Vzz_1e21_V_per_m2": 8.82, "asymmetry": 0.15, "isotope": "53Cr", "quadrupole_coupling_size_MHz": 32.0, "highest_NQR_line_MHz": 16.1}, "Cl1": {"Vzz_1e21_V_per_m2": 8.04, "asymmetry": 0.19, "Vzz_axis": "along b (towards a neighbouring Cr)", "isotope": "35Cl", "quadrupole_coupling_size_MHz": 15.9, "highest_NQR_line_MHz": 7.98}, "Cl2": {"Vzz_1e21_V_per_m2": 5.23, "asymmetry": 0.46, "Vzz_axis": "along c (towards a neighbouring Cr)", "isotope": "35Cl", "quadrupole_coupling_size_MHz": 10.3, "highest_NQR_line_MHz": 5.35}, "F": {"Vzz_1e21_V_per_m2": 11.6, "asymmetry": 0.04}}}, "ground_state": {"method": "r²SCAN+U+rVV10", "program": "dft", "energy_above_hull_meV_per_atom": 19, "magnetic_order": "antiferromagnetic"}, "notes_on_the_results": {"notes": ["By Löwdin's projections, Cl1's p orbital along the axis of Vzz holds 1.82 electrons, and the two across it 1.94 each on average; Cl2's p orbital along the axis of Vzz holds 1.86 electrons, and the two across it 1.94 each on average. These counts move charge from anions to cations, so they compare only between sites with like neighbours, and to about 0.03 electron. In our tests an imbalance of under 0.2 electron followed the gradient poorly.", "The remaining notes are on the crystal's structure and ground state.", "The lowest calculated mixture of competing phases rests on the fitted energy of Cr, with which that metal's compounds are usually off by 0.1 eV for each of its atoms, and seldom by over 0.3. Alloys and other metal-rich compounds of Cr are left out in r²SCAN+U+rVV10, and one of them might lower the mixture.", "The electrons with a U may settle in several states, and this is the lowest that a search found in this cell."]}, "run_times": {"this_property": ["r²SCAN+U+rVV10 single point with electric field gradients (14 atoms, 144 k-points, spin-polarised): 25 s on 16 vCPUs (Intel Xeon).", "r²SCAN+U+rVV10 single point (14 atoms, 144 k-points, spin-polarised): 38 s on 16 vCPUs (Intel Xeon).", "Together these used 17 vCPU-minutes."]}}